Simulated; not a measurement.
{"formula": "AgAuF4", "space_group": "Fddd", "property": "relaxed structure and formation energy", "method": {"name": "r²SCAN", "program": "our DFT code", "known_error": "On oxides and halides in our tests, it missed measured formation enthalpies by 0.07 eV per atom and volumes by 1% on average. Its competing phases and elements may have used any of our builds. Put on one zero, their energies agreed within 0.13 meV per atom in nine of ten, but about one magnetic run in fifty ended in another state."}, "notes": ["A learned potential took the relaxation's first steps, and DFT finished it. No distortion of lower symmetry was looked for, except any that an order of spins or orbitals brings, so the crystal may be unstable against one.", "The values with spin–orbit coupling rest on a further run, with no atom moved. All the others leave it out. In our tests on six compounds, our DFT code and VASP differed by 0.01 eV per atom on average in the coupling's effect on the formation energy.", "The hull is built from a list of measured and predicted phases of these elements, in the same method. Most of those were relaxed by a learned potential and then loosely by DFT, which in a few left the potential's cell as it was.", "In our tests the cohesive energies of 22 transition metals missed by 0.4 eV per atom on average, and a compound carries its elements' errors in proportion.", "The formation energy is relative to fcc Ag, fcc Au and F₂ molecules.", "r²SCAN puts Cu's and Ag's filled d levels too high, so such a compound's gap is typically 1 to 2 eV too narrow, and can close."], "structure": {"origin_choice": 2, "cell": {"a": 7.063, "b": 9.338, "c": 10.94}, "sites": [["Ag", "8a", 0.125, 0.125, 0.125], ["Au", "8b", 0.125, 0.125, 0.625], ["F", "32h", 0.0781, 0.3621, 0.9954]], "relaxed_in": "r²SCAN", "before_relaxation": {"source": "a calculated one from the Alexandria database", "space_group": "Fddd", "origin_choice": 2, "cell": {"a": 7.154, "b": 9.647, "c": 11.337}, "sites": [["Ag", "8a", 0.125, 0.125, 0.125], ["Au", "8b", 0.125, 0.125, 0.625], ["F", "32h", 0.0817, 0.3625, 0.9919]]}}, "values": {"formation_energy_eV_per_atom": -1.249, "energy_above_hull_meV_per_atom": 41, "cohesive_energy_eV_per_atom": 2.88, "band_gap_eV": 1.61, "gap_is_direct": false, "least_direct_gap_eV": 1.63, "density_g_per_cm3": 7.01, "volume_Å3_per_atom": 15.03, "magnetic_order": "none", "formation_energy_with_spin_orbit_eV_per_atom": -1.266, "band_gap_with_spin_orbit_eV": 1.63, "least_direct_gap_with_spin_orbit_eV": 1.65, "dimensions_of_bonding": 3, "is_polar": false, "nearest_neighbours_Å": {"Au–F": 1.95, "Ag–F": 2.48}, "neighbours": {"Ag": "8 F (4 at 2.48 and 4 at 2.65 Å) [distorted AgF₈ cube]", "Au": "4 F at 1.95 Å [AuF₄ square, angles 85 to 95°]", "F": "1 Au at 1.95 Å and 2 Ag at 2.48 and 2.65 Å"}, "shortest_distances_of_other_pairs_Å": {"Ag–Au": 3.53}, "lowest_mixture_of_other_formulas": [{"formula": "AgAuF5", "space_group": "P-1", "share_of_atoms": 0.778, "formation_energy_eV_per_atom": -1.262, "structure_is_by_analogy": true}, {"formula": "AgF2", "space_group": "Pbca", "share_of_atoms": 0.167, "formation_energy_eV_per_atom": -1.328, "structure_is_from": "the Materials Project"}, {"formula": "Au", "share_of_atoms": 0.056}], "energy_above_that_mixture_meV_per_atom": -47}, "measured": ["Measured on AgAuF4 (I4/mcm): volume 15.12 Å³/atom (diffraction)."], "notes_on_the_results": {"notes": ["Through its 8 F, Ag shares edges with 4 Ag and 2 Au, and corners with 4 Au. Through its 4 F, Au shares edges with 2 Ag, and corners with 4 Ag.", "The crystal lies 41 meV per atom above another structure of this formula, a measured one (COD 4331391) in space group I4/mcm. That structure has a formation energy of −1.290 eV per atom and 14.7 Å³ per atom, and is listed with 12 atoms in its primitive cell. On its own mesh of k-points, that structure's gap is 1.3 eV in r²SCAN.", "No moments survive from a start with parallel spins.", "The band gap is indirect, from Γ to a point near k = (0.4, 0.03, 0.01). The least direct gap lies at Γ. Here k is in the reciprocal axes of the conventional cell."]}, "run_times": {"relaxation_and_ground_state": ["The learned potential PET-MAD, first guess at the structure, which DFT may not use (12 atoms): 18 s on 4 vCPUs (Intel Xeon).", "Our DFT code, r²SCAN single point, 2 runs (12 atoms): 8 s (45 k-points) and 13 s (4×4×4 k-mesh, spin-polarised) on 4 vCPUs (AMD EPYC).", "Our DFT code, r²SCAN relaxation (12 atoms, 4×4×4 k-mesh, 8 steps): 18 s on 4 vCPUs (AMD EPYC).", "Our DFT code, r²SCAN relaxation (12 atoms, 245 k-points, 2 steps): 9 s on 16 vCPUs (AMD EPYC).", "Our DFT code, r²SCAN single point with band energies, 3 runs (12 atoms, 4×4×4 k-mesh): from 10 s (bands at 22 k-points) to 16 s (bands at 88 k-points) on 4 vCPUs (AMD EPYC), summing to 36 s.", "Our DFT code, r²SCAN+SOC single point with band energies (12 atoms, 45 k-points, bands at 11 k-points): 8 s on 16 vCPUs (AMD EPYC).", "Together these used 11 vCPU-minutes."]}}